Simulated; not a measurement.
{"material": "amorphous Si₈₄Zr₁₆ oxynitride with 79% N", "family": "silicate glasses and oxynitrides", "design": {"base": "Si", "second": "Zr", "second_percent": 16, "third": null, "third_percent": 0, "fourth": null, "fourth_percent": 0, "nitrogen": 79}, "nominal_atomic_percent": {"N": 46.54, "O": 12.37, "Si": 34.52, "Zr": 6.57}, "method": "One cell of this glass, which learned potentials quenched from the melt and DFT then relaxed. One cell's values scatter about the glass's. Springs kept the hot anions from pairing. So fast a quench leaves more disorder than a real glass has, and the composition may really crystallise or unmix. VASP then calculated the cells in r²SCAN+rVV10 at one k-point, without spin. A cell counts as relaxed if no force is over 0.15 eV/Å. A learned potential proposes how the ions follow a strain or a field, and directions in which it slides are pinned. That can leave one cell's modulus a fifth too high. The moduli are Voigt's averages, an upper bound. Neighbours are counted within 1.32 times the cation's usual distance to its three nearest anions, and their means are over the cations. The mean bond length averages each kind of bond's median. The formation energy is from the elements' crystals and molecules, whose runs had their own cutoff and k-meshes, with no correction. The electrons' responses are plain r²SCAN's. The spectrum is of independent electrons on a finer mesh, with the empty bands raised by HSE06's shift. Tauc's line is fitted where α is 30,000 to 200,000 per cm, and no gap is given where it ends well below the cells' lowest transitions. The index is at 633 nm, from ε∞ in a finite field, with that spectrum's dispersion.", "check_against_measurements": {"summary": "Against measurements on dense films and bulk glasses of oxides and oxynitrides, this method's mean error, and its root-mean-square error in a change, were: density 1% low and 5% (45 cases); Young's modulus 18% low and 21% (29 cases); index 1% high and 3% (34 cases); dielectric constant κ 3% low and 37% (76 cases); Tauc gap 13% low and 23% (31 cases, and 1 with no value). Over amorphous materials of all sorts, they were 1% high and 2% for 50 bond lengths, and 1% high and 13% for 53 coordination numbers. No formation energy or thermal conductivity was compared.", "properties": {"density": {"bar": "met", "least_change_taken_as_resolved": "12%"}, "Young's modulus": {"bar": "missed, with an error in a change of 21% (23% among films), against a bar of 11% and 64% for predicting no change", "least_change_taken_as_resolved": "26%"}, "refractive index": {"bar": "missed, with an error in a change of 4.1% among films, against a bar of 3.5% and 19% for predicting no change", "least_change_taken_as_resolved": "7%"}, "dielectric constant κ": {"bar": "missed, with an error in a change of 37% (45% among films), against a bar of 15% and 90% for predicting no change", "least_change_taken_as_resolved": "57%"}, "Tauc gap": {"bar": "missed, with an error in a change of 23%, against a bar of 9% and 39% for predicting no change", "least_change_taken_as_resolved": "26%"}, "mean bond length": {"bar": "missed, with an error in a change of 2.7% among films, against a bar of 2% and 22% for predicting no change", "least_change_taken_as_resolved": "4%"}, "mean coordination number": {"bar": "missed, with an error in a change of 13% (15% among films), against a bar of 10% and 69% for predicting no change", "least_change_taken_as_resolved": "17%"}}}, "atoms_in_the_cell": {"N": 46, "O": 13, "Si": 35, "Zr": 6}, "density_g_per_cm3": 3.246, "youngs_modulus_gpa": 172.708, "mean_coordination": 4.244, "mean_bond_length_angstrom": 1.816, "formation_energy_ev_per_atom": -1.499, "static_dielectric_constant": 8.516, "refractive_index": 2.033, "tauc_gap_ev": 3.523, "bulk_modulus_gpa": 122.128, "shear_modulus_gpa": 68.301, "electronic_dielectric_constant": 3.976, "hse06_gap_between_levels_at_gamma_ev": 3.541, "failures": [], "structure_from_the_learned_potential": {"cubic_cell_side_angstrom": 10.699, "positions_angstrom": {"N": [[8.162, 10.37, 0.648], [10.525, 9.698, 2.101], [7.456, 3.891, 2.792], [2.89, 1.587, 1.784], [2.586, 9.688, 3.062], [6.235, 8.28, 10.269], [7.239, 1.788, 4.506], [7.217, 9.492, 3.885], [1.145, 3.869, 6.651], [4.388, 10.102, 8.013], [2.909, 9.19, 5.902], [9.466, 3.428, 4.867], [8.485, 7.633, 1.151], [4.272, 3.159, 5.305], [9.238, 7.188, 4.5], [3.185, 4.153, 10.676], [4.612, 8.072, 4.64], [9.096, 1.746, 2.316], [1.149, 1.19, 3.825], [2.217, 4.138, 2.587], [7.345, 2.654, 0.169], [0.22, 1.159, 6.609], [3.459, 3.71, 7.918], [2.058, 9.074, 8.503], [0.44, 3.246, 0.865], [4.471, 5.579, 3.484], [10.232, 5.406, 2.514], [4.426, 7.567, 7.598], [2.774, 1.252, 7.037], [8.461, 6.733, 9.212], [3.526, 7.32, 10.388], [2.202, 6.055, 8.716], [4.243, 0.507, 4.144], [9.371, 5.467, 6.842], [9.231, 0.393, 4.975], [6.346, 0.203, 9.232], [1.28, 2.551, 9.028], [10.315, 8.823, 10.075], [9.482, 3.927, 9.287], [6.934, 10.585, 6.482], [3.77, 1.584, 9.936], [6.935, 5.466, 0.729], [1.554, 0.025, 0.149], [5.053, 3.202, 1.854], [2.884, 6.061, 6.066], [8.004, 2.025, 8.089]], "O": [[8.079, 9.238, 8.786], [0.518, 9.473, 4.777], [9.758, 1.497, 10.415], [7.529, 7.705, 6.152], [7.23, 4.51, 8.585], [1.104, 7.494, 3.248], [4.987, 7.884, 1.967], [5.315, 1.841, 7.705], [0.585, 5.591, 4.91], [6.8, 6.878, 3.639], [9.883, 8.038, 7.307], [4.231, 9.946, 0.412], [1.318, 5.896, 0.67]], "Si": [[7.197, 9.76, 10.131], [1.096, 9.55, 9.811], [6.817, 0.969, 7.728], [0.961, 9.118, 3.227], [9.093, 7.056, 6.244], [3.1, 7.582, 8.709], [10.65, 6.498, 3.729], [3.721, 9.543, 4.4], [7.654, 8.053, 4.446], [10.631, 2.909, 10.022], [7.445, 6.918, 10.67], [3.135, 0.505, 0.448], [8.449, 2.726, 3.565], [7.587, 0.074, 4.836], [9.397, 9.091, 1.027], [2.407, 5.024, 7.343], [4.753, 0.709, 8.943], [2.873, 10.168, 7.269], [0.849, 4.655, 1.681], [6.567, 3.829, 1.296], [1.32, 2.213, 7.31], [2.721, 0.717, 3.304], [7.893, 3.182, 9.309], [5.129, 7.05, 3.364], [8.737, 5.222, 8.443], [3.374, 3.371, 1.563], [8.452, 1.417, 0.787], [2.599, 5.787, 10.398], [3.67, 7.57, 6.042], [0.197, 0.348, 5.04], [4.676, 8.334, 0.464], [2.918, 3.027, 9.422], [9.336, 8.162, 8.837], [10.453, 4.485, 5.779], [3.991, 2.502, 6.808]], "Zr": [[6.057, 8.905, 7.679], [3.072, 4.733, 4.421], [5.359, 2.297, 3.821], [8.218, 5.833, 2.42], [0.414, 1.263, 1.807], [9.03, 1.932, 6.269]]}}, "structure_relaxed_by_dft": {"cubic_cell_side_angstrom": 10.682, "positions_angstrom": {"N": [[8.144, 10.346, 0.659], [10.518, 9.671, 2.104], [7.413, 3.869, 2.78], [2.866, 1.598, 1.793], [2.608, 9.68, 3.059], [6.203, 8.266, 10.243], [7.263, 1.794, 4.535], [7.18, 9.487, 3.856], [1.13, 3.862, 6.643], [4.358, 10.081, 8.051], [2.938, 9.195, 5.888], [9.46, 3.431, 4.839], [8.457, 7.612, 1.152], [4.254, 3.143, 5.278], [9.238, 7.202, 4.487], [3.181, 4.169, 10.656], [4.608, 8.042, 4.618], [9.085, 1.745, 2.307], [1.133, 1.16, 3.829], [2.215, 4.158, 2.593], [7.334, 2.641, 0.154], [0.223, 1.137, 6.606], [3.453, 3.712, 7.894], [2.019, 9.061, 8.472], [0.453, 3.239, 0.867], [4.537, 5.512, 3.467], [10.199, 5.39, 2.521], [4.403, 7.554, 7.59], [2.778, 1.251, 7.03], [8.458, 6.723, 9.2], [3.488, 7.336, 10.375], [2.182, 6.046, 8.7], [4.266, 0.529, 4.128], [9.361, 5.477, 6.823], [9.212, 0.324, 5.023], [6.337, 0.219, 9.225], [1.286, 2.554, 9.014], [10.286, 8.818, 10.07], [9.469, 3.912, 9.257], [6.86, 10.533, 6.47], [3.763, 1.597, 9.938], [6.917, 5.448, 0.717], [1.557, 0.03, 0.15], [5.035, 3.18, 1.83], [2.876, 6.055, 6.05], [8.004, 2.005, 8.047]], "O": [[8.056, 9.229, 8.779], [0.548, 9.418, 4.773], [9.751, 1.491, 10.398], [7.507, 7.696, 6.132], [7.217, 4.501, 8.553], [1.133, 7.463, 3.222], [4.978, 7.845, 1.963], [5.309, 1.847, 7.698], [0.591, 5.589, 4.898], [6.804, 6.861, 3.639], [9.869, 8.054, 7.29], [4.237, 9.944, 0.444], [1.292, 5.897, 0.67]], "Si": [[7.17, 9.75, 10.123], [1.081, 9.545, 9.794], [6.804, 0.955, 7.708], [0.991, 9.091, 3.213], [9.085, 7.067, 6.229], [3.063, 7.578, 8.689], [10.641, 6.494, 3.716], [3.755, 9.543, 4.387], [7.647, 8.057, 4.43], [10.623, 2.907, 10.007], [7.425, 6.9, 10.648], [3.134, 0.513, 0.461], [8.441, 2.732, 3.551], [7.56, 0.058, 4.849], [9.377, 9.067, 1.037], [2.393, 5.017, 7.327], [4.744, 0.722, 8.946], [2.867, 10.152, 7.266], [0.838, 4.653, 1.684], [6.541, 3.815, 1.27], [1.319, 2.206, 7.3], [2.726, 0.728, 3.314], [7.877, 3.163, 9.272], [5.133, 7.013, 3.358], [8.726, 5.221, 8.423], [3.359, 3.38, 1.56], [8.435, 1.403, 0.777], [2.578, 5.794, 10.383], [3.662, 7.563, 6.023], [0.198, 0.302, 5.057], [4.66, 8.324, 0.471], [2.919, 3.038, 9.407], [9.319, 8.161, 8.821], [10.431, 4.488, 5.765], [3.986, 2.5, 6.792]], "Zr": [[6.016, 8.876, 7.69], [3.091, 4.74, 4.409], [5.395, 2.332, 3.808], [8.193, 5.819, 2.42], [0.417, 1.251, 1.81], [9.03, 1.934, 6.242]]}}, "run_times": ["melt and quench on the learned potential PET-MAD-S 1.6 (with VASP's single points, to correct its pressure), 6 runs (100 to 102 atoms): 4,297 to 7,811 s each on 4 vCPUs (AMD EPYC, Intel Xeon).", "r²SCAN+rVV10 relaxation in VASP, 6 runs (100 to 102 atoms): 246 to 431 s each on 16 vCPUs (AMD EPYC).", "r²SCAN response to a field in VASP, 4 runs (100 to 102 atoms): 638 to 1,951 s each on 16 vCPUs (AMD EPYC, Intel Xeon).", "r²SCAN+rVV10 force constants in VASP, 4 runs (100 to 102 atoms): 340 to 801 s each on 16 vCPUs (AMD EPYC, Intel Xeon).", "r²SCAN+rVV10 elastic constants in VASP, 6 runs (100 to 102 atoms): 484 to 910 s each on 16 vCPUs (AMD EPYC, Intel Xeon).", "HSE06 levels in VASP, 4 runs (100 to 102 atoms): 119 to 232 s each on 16 vCPUs (AMD EPYC, Intel Xeon).", "r²SCAN optical spectrum in VASP, 4 runs (100 to 102 atoms): 371 to 549 s each on 16 vCPUs (Intel Xeon)."]}